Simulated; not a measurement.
{"formula": "NdPO4", "space_group": "P2_1/c", "property": "relaxed structure and formation energy", "method": {"name": "r²SCAN", "program": "our DFT code", "known_error": "On compounds of trivalent lanthanides with 4f in the core in our tests, it missed measured volumes by 1.5% and five formation enthalpies by 0.1 eV per atom on average. Its competing phases and elements may have used any of our builds. Put on one zero, their energies agreed within 0.13 meV per atom in nine of ten, but about one magnetic run in fifty ended in another state."}, "notes": ["A learned potential took the relaxation's first steps, and DFT finished it. No distortion of lower symmetry was looked for, except any that an order of spins or orbitals brings, so the crystal may be unstable against one.", "The hull is built from a list of measured and predicted phases of these elements, in the same method. Most of those were relaxed by a learned potential and then loosely by DFT, which in a few left the potential's cell as it was.", "A label such as O1 counts that element's sites, in the structure's order.", "The formation energy is relative to double hcp Nd, black P (measured enthalpies usually start from red P or else from white P, which lies higher) and O₂ molecules.", "Nd is calculated as trivalent, with its 4f electrons held in the core, so their moment and levels are left out. Its PAW file is pslibrary's, regenerated with an added f projector that was set by agreement with VASP.", "Holding 4f in the core leaves false steps in formation energy from one lanthanide to the next. In our tests against measurement, and relative to La₂O₃, the sesquioxides in plain r²SCAN are bound too weakly by 0.4 eV for each Pr, 0.25 for Nd and 0.1 for Sm, and too strongly by up to 0.1 for Tb to Er and 0.2 for Tm. Gd's and Lu's, with 4f in the valence, are 0.15 and 0.2 too weak on that scale. The steps are smaller in alloys. The energy above the hull mostly cancels these steps. A frozen 4f shell overstates the lanthanides' contraction. In our r²SCAN tests against measured cells, insulators' volumes were typically 2% too large with Pr or Nd and 1 to 2% too small with Dy to Tm, against 0.5% too large with Y, La or Lu.", "The gap in r²SCAN is usually too narrow, but the 4f levels that are left out, above all Pr's and Tb's, can really lie inside a wide gap, and make the real one narrower still."], "structure": {"cell": {"a": 6.413, "b": 6.984, "c": 8.152, "beta": 126.19}, "sites": [["Nd", "4e", 0.183, 0.1575, 0.2822], ["P", "4e", 0.3097, 0.6622, 0.1969], ["O", "4e", 0.1179, 0.6674, 0.6185], ["O", "4e", 0.1913, 0.5051, 0.2506], ["O", "4e", 0.3359, 0.6044, 0.0275], ["O", "4e", 0.4132, 0.2122, 0.1248]], "relaxed_in": "r²SCAN", "before_relaxation": {"source": "a measured one from the Crystallography Open Database", "space_group": "P2_1/c", "cell": {"a": 6.405, "b": 6.95, "c": 8.123, "beta": 126.33}, "sites": [["Nd", "4e", 0.1823, 0.1581, 0.2818], ["P", "4e", 0.309, 0.6626, 0.1963], ["O", "4e", 0.1172, 0.6669, 0.6185], ["O", "4e", 0.1928, 0.5046, 0.2498], ["O", "4e", 0.3326, 0.604, 0.0253], ["O", "4e", 0.4122, 0.2153, 0.1249]]}}, "values": {"formation_energy_eV_per_atom": -3.257, "energy_above_hull_meV_per_atom": 0, "band_gap_eV": 6.34, "gap_is_direct": false, "least_direct_gap_eV": 6.4, "density_g_per_cm3": 5.39, "volume_Å3_per_atom": 12.28, "magnetic_order_without_4f_moments": "none", "dimensions_of_bonding": 3, "is_polar": false, "nearest_neighbours_Å": {"P–O": 1.53, "Nd–O": 2.44}, "neighbours": {"Nd": "9 O at 2.44 to 2.78 Å [1 more O at 3.21 Å]", "P": "4 O (1 at 1.53, 2 at 1.54 and 1 at 1.55 Å)", "O1": "1 P at 1.55 Å and 3 Nd (1 at 2.54, 1 at 2.64 and 1 at 2.78 Å)", "O2": "1 P at 1.54 Å and 2 Nd at 2.45 and 2.49 Å", "O3": "1 P at 1.54 Å and 2 Nd at 2.45 and 2.53 Å", "O4": "1 P at 1.53 Å and 2 Nd at 2.44 and 2.49 Å"}, "lowest_mixture_of_other_formulas": [{"formula": "Nd2P4O13", "space_group": "C2/c", "share_of_atoms": 0.633, "formation_energy_eV_per_atom": -2.874, "structure_is_by_analogy": true}, {"formula": "Nd3O3(PO4)", "space_group": "C2/m", "share_of_atoms": 0.367, "formation_energy_eV_per_atom": -3.445, "structure_is_from": "the Materials Project"}], "energy_above_that_mixture_meV_per_atom": -173}, "measured": ["Measured at an unlisted temperature: a = 6.405 Å, b = 6.950 Å, c = 8.123 Å and β = 126.33° (Ni et al., American Mineralogist 80, 21, 1995; COD 9001650). The relaxed volume is 1.2% larger. In the measured cell, the relaxed fractional coordinates put every atom within 0.03 Å of its measured place.", "The measured enthalpy of formation is −3.394 eV per atom, at 298 K, by drop solution calorimetry, taken here to be of the form with space group P2_1/c (Shelyug et al., Frontiers in Chemistry, 2018). Measured enthalpies take phosphorus as white or red, and white lies well above the black form that is calculated.", "The measured bulk modulus is 127 GPa, on a polycrystal (quoted by Chong et al., RSC Advances, 2024).", "The measured isotropic shear modulus is 63 GPa, on a polycrystal (quoted by Chong et al., RSC Advances, 2024).", "The measured isotropic Young's modulus is 164 GPa, on a polycrystal (quoted by Chong et al., RSC Advances, 2024).", "The measured melting point is 2248 K (quoted by Chong et al., RSC Advances, 2024).", "The measured heat capacity is 17.47 J/(K·mol of atoms), at 298 K (quoted by Chong et al., RSC Advances, 2024).", "The measured mean linear thermal expansion is 9.8 × 10⁻⁶/K, from 293 to 1,273 K (quoted by Chong et al., RSC Advances, 2024).", "The measured thermal conductivity of the lattice is 4.4 W/(m K), at 323 K, on a polycrystal (quoted by Chong et al., RSC Advances, 2024).", "A measured enthalpy of formation is usually for about 298 K, and from the elements in their standard states. It includes zero-point motion and the heat that the compound and its elements take up from 0 K, which a calculated formation energy leaves out.", "Measured: density 5.43 g/cm³ (monazite, natural mineral, calculated from cell).", "Measured: formation enthalpy -1965 kJ/mol (monazite, powder, 298.15 K, high temperature drop solution calorimetry).", "Measured: volume 12.14 Å³/atom (diffraction)."], "notes_on_the_results": {"notes": ["Through its 9 O, Nd shares edges with 6 Nd and 2 P, and corners with 5 P. Through its 4 O, P shares edges with 2 Nd, and corners with 5 Nd.", "Only estimates put some other structures of this formula higher, so one may still be lower. They rest partly on a stored DFT result in VASP's r²SCAN+D3, shifted by a fit to the scale of our DFT code's r²SCAN, and partly on a structure that a learned potential relaxed, and DFT didn't. The nearest are in space groups I4_1/amd and P6_222, and are estimated to lie about 25 and 40 meV per atom higher.", "The relaxed crystal is itself among the listed phases, one from the Materials Project, and the Materials Project or the COD lists a sample in its space group.", "No moments survive from a start with parallel spins.", "The band gap is indirect, from the zone-boundary point k = (0.5, 0, 0) to Γ. The least direct gap lies at Γ. Here k is in the reciprocal axes of the conventional cell."]}, "run_times": {"relaxation_and_ground_state": ["The learned potential PET-OMat, first guess at the structure, which DFT may not use (24 atoms): 10 s on 4 vCPUs (Intel Xeon).", "Our DFT code, r²SCAN single point (24 atoms, 36 k-points, spin-polarised): 24 s on 4 vCPUs (AMD EPYC).", "Our DFT code, r²SCAN single point (24 atoms, 126 k-points): 12 s on 16 vCPUs (AMD EPYC).", "Our DFT code, r²SCAN relaxation (24 atoms, 36 k-points, 5 steps): 8 s on 16 vCPUs (AMD EPYC).", "Our DFT code, r²SCAN single point with band energies (24 atoms, 36 k-points, bands at 99 k-points): 12 s on 16 vCPUs (AMD EPYC).", "Our DFT code, r²SCAN single point with band energies (24 atoms, 36 k-points, bands at 10 k-points): 18 s on 4 vCPUs (AMD EPYC).", "Together these used 12 vCPU-minutes."]}}